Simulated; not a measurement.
{"formula": "Ca2N2Br", "space_group": "C2/c", "property": "orbital make-up of the electronic states", "method": {"name": "r²SCAN, with Löwdin's projections of the states", "program": "our DFT code", "known_error": "In our tests on 61 crystals, our DFT code and VASP agreed within 0.05 eV on a centre and 1 point on a share nine times in ten, but another choice of orbitals often changes a share by 10 to 60% of itself, and typically moves a centre by 0.1 eV, or by 0.3 for an early metal's d and 0.7 for a metal's p."}, "notes": ["Our DFT code projects the states on free atoms' orbitals, made orthogonal by Löwdin's method, and our own script averages over energy, so counts and shares are approximate.", "A shell's centre is the mean energy of the middle 80% of its filled states, over all its element's atoms, and its marks are the means around their 10% and 90% points. Its count includes its share of the bonds, so a formally empty shell has one too.", "What a shell has below the lowest energy that is counted, as in the 2s bands of N, O and F, is left out, so its count can be short.", "Energies are from the Fermi level, and states are counted down to −12 eV. A shell may have gaps between its marks, so its centre is a mean and needn't be a level. Weight in a distant band can pull a mark far out, and the centre too.", "Densities of states are of both spins, and are converged to about 5%, except beside narrow peaks and in dips. Those at the Fermi level are averaged over about 0.1 eV, so beside a steep edge they take in its tail.", "The rest of the states lies in shells that aren't named, such as most elements' outer s, or in no orbital, as between the atoms. Most metals' empty p shells aren't projected on, so their neighbours' counts and shares take in part of that weight.", "The empty d shell of Ca is projected on for the shares, and not for the counts.", "The d shell of Ca is wide enough to take in part of the neighbours' states, so its weight at the Fermi level can be too high.", "These states are calculated without spin–orbit coupling, which would split Br 4p."], "values": {"filled_shells": {"N 2p": {"electrons_per_atom": 4.0, "centre_eV": -4.62, "lower_mark_eV": -7.6, "upper_mark_eV": -0.4}, "Br 4p": {"electrons_per_atom": 5.7, "centre_eV": -5.04, "lower_mark_eV": -6.1, "upper_mark_eV": -4.1}}, "states_at_the_fermi_level_per_eV_per_atom": 0.26, "mean_states_per_eV_per_atom_in_ranges_from_the_fermi_level": {"−1.5 to 0 eV": 0.39, "−0.3 to 0 eV": 0.58, "0 to 0.3 eV": 0.17, "0 to 1.5 eV": 0.13}, "shares_at_the_fermi_level_percent": {"N 2p": 71, "Ca 3d": 25, "Br 4p": 1, "the rest": 3}, "states_at_the_fermi_level_per_eV_per_atom_of_its_element": {"Ca 3d": 0.16, "N 2p": 0.47, "Br 4p": 0.014}}, "structure": {"cell": {"a": 14.399, "b": 3.945, "c": 6.508, "beta": 102.61}, "sites": [["Ca", "8f", 0.1553, 0.2021, 0.1626], ["N", "8f", 0.222, 0.3657, 0.5279], ["Br", "4e", 0, 0.7459, 0.25]], "relaxed_in": "r²SCAN", "starting_structure": "a calculated one from the Alexandria database"}, "ground_state": {"method": "r²SCAN", "program": "our DFT code", "energy_above_hull_meV_per_atom": 47, "magnetic_order": "none"}, "notes_on_the_results": {"notes": ["Within 1.5 eV of the Fermi level the density of states, per eV and atom and averaged over about 0.1 eV, is highest (0.72) at −0.25 eV. It stays above half of that from −0.88 to −0.03 eV. Within 1.5 eV of the Fermi level it is lowest (0.000) at the upper end of that range."]}, "run_times": {"this_property": ["Our DFT code, r²SCAN single point with density of states, 2 runs (10 atoms, 486 k-points, 3,179-point k-mesh for the density of states): 55 to 70 s each on 16 vCPUs (Intel Xeon).", "Of these, the runs added for the analysis of the shells (methods run: r²SCAN) used 15 vCPU-minutes.", "Of these, the runs added for the analysis of the Fermi level (methods run: r²SCAN) used 19 vCPU-minutes.", "A calculation may also rest on runs that weren't added for it."]}}